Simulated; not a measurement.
{"formula": "Zr3Pd4As4", "space_group": "Pm", "property": "band gap", "method": {"name": "HSE06, without phonons or spin–orbit coupling", "program": "dft", "known_error": "In our tests HSE06 closed several narrow gaps, of up to 0.3 eV, and an optical one of 0.75 eV. A zero can also be false where the real crystal has a lower symmetry."}, "structure": {"cell": {"a": 6.638, "b": 3.928, "c": 7.696, "beta": 90.27}, "sites": [["Zr", "1a", 0, 0, 0], ["Zr", "1a", 0.4949, 0, 0.1341], ["Zr", "1b", 0.5707, 0.5, 0.5114], ["Pd", "1a", 0.4042, 0, 0.7596], ["Pd", "1a", 0.8901, 0, 0.3832], ["Pd", "1b", 0.184, 0.5, 0.2629], ["Pd", "1b", 0.6744, 0.5, 0.8807], ["As", "1a", 0.2868, 0, 0.4479], ["As", "1a", 0.8089, 0, 0.6967], ["As", "1b", 0.2737, 0.5, 0.9394], ["As", "1b", 0.784, 0.5, 0.1957]], "relaxed_in": "r²SCAN", "starting_structure": "a calculated one from the Open Quantum Materials Database"}, "values": {"band_gap_eV": 0.0}, "ground_state": {"method": "r²SCAN", "program": "dft", "energy_above_hull_meV_per_atom": 0, "band_gap_eV": 0.0, "magnetic_order": "none"}, "notes_on_the_results": {"notes": ["The valence and conduction bands overlap, by at least 0.51 eV."]}, "run_times": {"this_property": ["HSE06 single point with band energies (11 atoms, 72 k-points, bands at 12 k-points): 5.1 min on 16 vCPUs (AMD EPYC)."]}}